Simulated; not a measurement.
{"formula": "InPF6", "space_group": "R-3m", "property": "large polarons", "method": {"name": "r²SCAN, by Fröhlich's model and Feynman's solution of it, from the band masses, the Born charges and the vibrations at Γ", "program": "dft", "known_error": "In our tests on six simple semiconductors and halides, the electrons' coupling lay within 20% of the value that follows from measurements in five (listed by Devreese, arXiv:cond-mat/0004497) and was half of it in CuCl (whose measured phonon we took from memory), and holes, edges of d or f bands and compounds of Pb, Bi or Po weren't tested."}, "notes": ["Spin–orbit coupling is left out. Where an edge is made of the levels of In, other than s levels, it can change that carrier's mass severalfold, and the other values change with the mass.", "Masses are in electron masses, at the polar phonons' energy from each band edge, and α is the Fröhlich coupling. The model leaves out short-range forces, which can trap a carrier whatever its α.", "Here k is in the reciprocal vectors of the cell that is given.", "The remaining notes are on the crystal's structure and ground state.", "The gap of a halide in r²SCAN is typically 25 to 35% too narrow, by our tests."], "caution": "Some of these results are doubtful; see the notes after them.", "structure": {"cell": {"a": 5.368, "c": 14.434}, "sites": [["In", "3a", 0, 0, 0], ["P", "3b", 0, 0, 0.5], ["F", "18h", 0.1422, 0.8578, 0.4353]], "relaxed_in": "r²SCAN", "starting_structure": "a calculated one, made by putting other elements into a structure from the Materials Project or the Crystallography Open Database and relaxing it with the learned potential PET-OMat"}, "values": {"electron_frohlich_coupling": 10.3, "electron_polaron_binding_meV": null, "electron_polaron_mass_m_e": null, "hole_frohlich_coupling": 16.5, "hole_polaron_binding_meV": null, "hole_polaron_mass_m_e": null, "mean_longitudinal_polar_phonon_meV": 21}, "ground_state": {"method": "r²SCAN", "program": "dft", "energy_above_hull_meV_per_atom": 34, "magnetic_order": "none"}, "notes_on_the_results": {"notes": ["ε∞ is 2.32 and ε₀ is too large to be sure of, and 1/ε∞ − 1/ε₀, as a mean over directions, is 0.384. The longitudinal polar modes that screen most lie between 12 and 109 meV. One mean stands for them only roughly.", "Electrons, at the zone-boundary point k = (0, 0, 1.5): the conductivity mass is 0.89, and α uses ⟨√m⟩² = 0.89. Summed over the polar modes, α is 10.31, and with a mean phonon of 21 meV the length √(ħ/2mω) is 14.3 Å. The polaron is bound by 294 meV, and its mass is 120. The polaron's binding and mass count as no value, since so strongly coupled a carrier may well trap itself and hop, which a large polaron's model doesn't describe.", "Holes, at the zone-boundary point k = (0.5, 0, 0.5): the conductivity mass is 1.8, and α uses ⟨√m⟩² = 2.3. Summed over the polar modes, α is 16.50, and with a mean phonon of 21 meV the length √(ħ/2mω) is 8.9 Å. The polaron is bound by 660 meV, and its mass is 6300. With the band's anisotropy, the coupling is taken to add to the polaron's mass as α = 20.94 would in a round band. By direction and band, the masses run from about 0.87 to 8.1 or more, so one mass stands for them only roughly. The polaron's binding and mass count as no value, since so strongly coupled a carrier may well trap itself and hop, which a large polaron's model doesn't describe."]}, "run_times": {"this_property": ["r²SCAN DFPT Γ-point phonons, permittivity and Born charges with their ground state (8 atoms, 108 k-points, further k-points of its own for the field's response): 27 s on 4 vCPUs (Intel Xeon Platinum 8488C).", "r²SCAN single point with band energies, 2 runs (8 atoms, 108 k-points): 7 s (bands at 98 k-points) and 11 s (bands at 56 k-points) on 4 vCPUs.", "Together these used 3.0 vCPU-minutes."]}}